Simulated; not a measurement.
{"formula": "Gd2Tl", "space_group": "P6_3/mmc", "property": "surface energy and work function", "of": {"face": "(0 0 0 1)", "termination": "half a plane of Gd, with GdTl at 1.69 Å beneath it as cut"}, "method": {"name": "r²SCAN on a slab", "program": "dft", "known_error": "In our r²SCAN tests on four faces of Fe and Ni, work functions were 0.25 to 1.0 eV too low, and Fe's mean surface energy matched measurement; other magnets' are untested."}, "notes": ["The slab was started in the crystal's magnetic order, and no other was tried at the face.", "The surface stress is rough: in our test on one face of a metal, it went from 0.8 to 1.9 N/m with the mesh and the thickness.", "The moments are sizes, for each element's outermost atoms, however deep those lie. Each is within a sphere whose radius is about 0.4 of its atom's shortest bond, so a change in that bond at the face changes the value by that alone.", "The cut leaves half of one plane on each side, and a face that ends in a whole plane can have very different values.", "The cut breaks 19.4 Gd–Tl (3.38 to 3.58 Å) and 15.5 Gd–Gd (3.38 to 3.62 Å) bonds per nm², for the two new faces together.", "The slab is bare and stoichiometric. A learned potential (PET-OMat, with Tb for Gd) chose its cut and starting positions, from which r²SCAN relaxed it. A reconstruction may have been missed, and no other thickness was tried.", "The values leave out spin–orbit coupling.", "The remaining notes are on the crystal's structure and ground state.", "r²SCAN can choose the wrong magnetic order in a metal."], "caution": "The crystal's structure or ground state is in some doubt; see the notes after the results.", "values": {"surface_energy_J_per_m2": 1.04, "work_function_eV": 2.85, "tensile_surface_stress_averaged_over_directions_N_per_m": 0.7, "outer_atoms_move_out_from_slab_middle_A": {"Gd": -0.18}, "moment_within_spheres_of_topmost_atoms_μB": {"Gd": 7.64}, "their_moment_within_spheres_in_the_crystal_μB": {"Gd": 7.66}}, "structure": {"cell": {"a": 5.457, "c": 6.757}, "sites": [["Gd", "2a", 0, 0, 0], ["Gd", "2c", "1/3", "2/3", 0.25], ["Tl", "2d", "1/3", "2/3", 0.75]], "relaxed_in": "r²SCAN", "starting_structure": "a measured one from the Crystallography Open Database", "slab": {"atoms": 48, "thickness_A": 13.5, "surface_cell": {"a": 9.54, "b": 10.81, "gamma": 90.0}}}, "ground_state": {"method": "r²SCAN", "program": "dft", "energy_above_hull_meV_per_atom": 0, "magnetic_order": "antiferromagnetic"}, "notes_on_the_results": {"notes": ["Another cut of this face gives 1.01 J/m², as the mean of its two sides.", "The remaining notes are on the crystal's structure and ground state.", "In its magnetic order, a distortion strains the crystal by up to 1.0% and shifts atoms by up to 0.04 Å, which is averaged out in the structure that is given."]}, "run_times": {"this_property": ["The learned potential PET-OMat, first guess at the structure, which DFT may not use (12 atoms): 13 s on 4 vCPUs (AMD EPYC).", "The learned potential PET-OMat, screening and relaxations of candidate slabs, 3 runs (at most 96 atoms): from 51 s (1 face) to 4.9 min (13 faces) on 16 vCPUs, summing to 6.7 min.", "r²SCAN relaxation in a fixed cell (24 atoms, 24 k-points, spin-polarised, cell with vacuum, 5 steps): 13 min on 4 vCPUs (Intel Xeon Platinum 8175M).", "r²SCAN relaxation in a fixed cell, 3 runs (spin-polarised, cell with vacuum): from 1.7 min (24 atoms, 28 k-points, 5 steps) to 8.6 min (48 atoms, 16 k-points, 6 steps) on 16 vCPUs (AMD EPYC), summing to 14 min.", "r²SCAN relaxation in a fixed cell (48 atoms, 24 k-points, spin-polarised, cell with vacuum, 5 steps): 12 s on one H100 GPU.", "r²SCAN single point, 3 runs (spin-polarised): from 4.1 min (24 atoms, 280 k-points) to 9.3 min (24 atoms, 48 k-points, cell with vacuum) on 4 vCPUs (Intel Xeon), summing to 18 min.", "r²SCAN single point, 7 runs (spin-polarised): from 40 s (12 atoms, 600 k-points) to 7.0 min (48 atoms, 30 k-points, cell with vacuum) on 16 vCPUs, summing to 19 min.", "Together these used 13 vCPU-hours and 12 s of an H100.", "These runs were for 5 cuts of its faces together."]}}